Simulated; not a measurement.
{"formula": "LaCuTeS", "space_group": "P2_1/c", "property": "point defect", "of": {"defect": "Te vacancy"}, "method": {"name": "r²SCAN supercell at one k-point, searched from several starting structures in PBEsol, corrected for its size, and set against HSE06's band edges", "program": "VASP 6.6.1, with our DFT code for the band edges and the permittivity, and pydefect 0.10.1 for the correction", "known_error": "Seven anion vacancies' levels were 0.6 eV from measured ones on average; formation energies were 0.5 eV off for Schottky and Frenkel pairs, nearly all in halides, and a like calculation of neutral oxygen vacancies was 0.8 eV off."}, "notes": ["Charges from +2 to 0 were calculated, in a supercell of 48 atoms whose images lie 10.2 Å apart. There, at one mean-value k-point, away from Γ, VASP relaxed seven defect structures with PBEsol, and then, with r²SCAN, the best at each charge that the defect held. A relaxation stops, often at its first step in the second functional, once it is predicted to gain under 4 meV more in the first or 8 meV in the second, and that gain is counted. One that runs out of steps may have up to 50 meV left. The size correction (after Kumagai and Oba) uses a static permittivity of 20 to 26 by axis.", "Only the nearest neighbours are listed, so longer bonds may be left out.", "The remaining notes are on the crystal's structure and ground state.", "r²SCAN puts Cu's and Ag's filled d levels too high, so such a compound's gap is typically 0.6 to 1.1 eV too narrow, and can close.", "With spin–orbit coupling a gap in r²SCAN is usually too narrow, so it needn't be nearer the real one than the gap without."], "caution": "Some of these results are doubtful; see the notes after them.", "structure": {"cell": {"a": 6.514, "b": 7.792, "c": 7.512, "beta": 94.69}, "sites": [["La", "4e", 0.1428, 0.0292, 0.2765], ["Cu", "4e", 0.4289, 0.6541, 0.4564], ["Te", "4e", 0.3805, 0.1088, 0.7228], ["S", "4e", 0.0948, 0.7277, 0.4999]], "relaxed_in": "r²SCAN", "starting_structure": "a measured one from the Crystallography Open Database"}, "values": {"host_band_gap_eV": 1.07, "stable_charges": [2, 0], "further_charges_may_be_stable": true, "transition_levels": [{"charges": "+2/0", "above_valence_band_eV": 0.77, "below_conduction_band_eV": 0.3}], "formation_energy_with_fermi_level_at_valence_band_top_eV": {"+2": 1.27, "+1": 2.15, "0": 2.81}, "formation_energy_with_fermi_level_in_mid_gap_eV": 2.34, "growth_for_these_energies": {"favours_the_defect": "most", "chemical_potentials_from_elements_at_0_K_eV": {"Te": -0.3}, "in_equilibrium_with": ["elemental Cu", "solid La₂TeS₂ (structure by analogy)"]}, "opposite_growth": {"chemical_potentials_from_elements_at_0_K_eV": {"Te": -0.07}, "in_equilibrium_with": ["solid La₂TeS₂ (structure by analogy)", "solid CuTe from our own calculations"], "adds_to_formation_energy_eV": 0.23}, "capture_of_a_carrier": {"charge_before": 0, "captures": "hole", "zero_phonon_line_eV": 0.66, "relaxation_energy_eV": 0.36, "mean_phonon_energy_meV": 13, "huang_rhys_factor": 27.1, "classical_barrier_to_nonradiative_capture_eV": 0.06, "emission_peak_if_radiative_eV": null, "emission_width_at_300_K_eV": null}}, "ground_state": {"method": "r²SCAN", "program": "our DFT code", "energy_above_hull_meV_per_atom": 0, "magnetic_order": "none"}, "notes_on_the_results": {"notes": ["Aligned by the mean electrostatic potential, HSE06's valence-band top lies 0.37 eV below r²SCAN's, and its conduction-band bottom level with r²SCAN's, whose gap is 0.69 eV with the supercell's settings. These values leave out spin–orbit coupling, which narrows the ground state's gap by 0.14 eV. Unless it is said below, a deep level stays put while those edges move, so its depth changes by that edge's shift.", "The level (+2/0) takes more than one electron at once (negative U), and there the charge +1 lies 0.10 eV higher.", "At a charge of +2, one Cu atom nearby moves 1.4 Å away from the site, and then has 1 S at 2.26 Å and 3 Te at 2.57 to 2.72 Å, while one other Cu atom moves 1.1 Å away from the site. At a charge of 0, its 3 nearest Cu (at first 2.64 to 2.70 Å away) move by up to 0.3 Å outwards and 0.4 Å inwards.", "At a charge of 0 the defect can capture a hole from the valence-band top, which frees 0.66 eV. The atoms then move, by 5.3 amu^½ Å in mass-weighted distance, and give 0.36 eV to phonons, so the emission peaks at 0.30 eV. Of that relaxation, 0.07 eV is the correction for the cell's size, mostly for the ions' polarisation beyond it. The motion and its forces are only those within the cell. By the forces that set off that motion, the phonons' mean energy is 13 meV, and so the Huang–Rhys factor is 27. That makes the band 0.16 eV wide at half its height in the cold, and 0.33 eV at 300 K. The two states' parabolas cross 0.06 eV up, which is the classical barrier to capture without light. Any error in HSE06's gap passes into these energies. This capture is at the level (+1/0), 0.66 eV above the valence-band top and 0.40 eV below the conduction-band bottom. That isn't among the levels above, since the state at a charge of +1 misses being stable by 0.10 eV where it comes nearest. In that state, with one unpaired electron and 44% of the atoms' spin on two Cu, one La and one Te, its 3 nearest Cu (at first 2.64 to 2.70 Å away) move by up to 0.4 Å outwards. Stiff modes rule the phonons' mean energy, so the Huang–Rhys factor is a lower bound. By these energies so much of what the capture frees goes to phonons that it would hardly give light, so its peak and width are only for information. In our tests in GaN, this method's emission peaks were 0.15 to 0.9 eV too low.", "Much of the conduction-band bottom lies on La, whose 4f levels r²SCAN misplaces, so the defect's levels are less sure than usual. No run was made at a negative charge, since the search stops where PBEsol shows no level of the defect's own for more electrons, so such a state isn't ruled out."]}, "run_times": {"this_property": ["Our DFT code, r²SCAN single point (16 atoms, 24 k-points): 17 s on 4 vCPUs (AMD EPYC).", "Our DFT code, HSE06 single point, 2 runs (16 atoms, 48 k-points): 2.9 min each on 32 vCPUs (AMD EPYC).", "Our DFT code, r²SCAN single point with band energies (16 atoms, 54 k-points, bands at 4 k-points): 23 s on 4 vCPUs (AMD EPYC).", "Our DFT code, r²SCAN DFPT Γ-point phonons, permittivity and Born charges with their ground state (16 atoms, 112 k-points, further k-points of its own for the field's response): 10 min on 16 vCPUs (AMD EPYC).", "pydefect, finite-size charge corrections, 8 runs: 2 to 3 s each on 4 vCPUs (AMD EPYC), summing to 22 s.", "Its runs, timed or not, include those on the perfect crystal, and any on an element, but not those behind its hull of competing phases."]}}